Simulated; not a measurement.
{"step": "AlH2(Me-amd)* → AlH2* + Me-amd*", "abbreviations": {"Me-amd": "N,N'-dimethylacetamidinate, C4H9N2"}, "face": "RuAl(100)", "about": "Part of a network of reactions for the thermal atomic layer deposition of RuAl on itself. The slab was cut from the crystal at rev-vdW-DF2's lattice (a = 2.993 Å), and is 8.8 Å thick, with its lowest 57% of atoms held and Al outermost. In rev-vdW-DF2 it had the lowest surface energy of 8 endings of 5 low-index faces that aren't polar, each in its smallest cell, at chemical potentials midway between those of the film's equilibria with its two neighbouring solids. In rev-vdW-DF2's tests of this slab with Cl, CO and an adatom, a finer k-mesh than the energies' moved an energy of adsorption by up to 0.02 eV (0.9%), a wider cell (where the site was the same) by 0.02 eV (0.9%), and more held layers by 0.02 eV (1.2%), where the percentages are of those energies' mean size.", "method": "Plane-wave PAW DFT in our DFT code. rev-vdW-DF2 made the structures and vibrations, from starts that learned potentials proposed, and r²SCAN+rVV10, optB88-vdW and RPBE are single points on those structures. optB88-vdW is close kin to rev-vdW-DF2, so their agreement shows little, and RPBE has no dispersion, so it binds large fragments too weakly. A star marks what is adsorbed. Each fragment is alone in its cell on a clean face, where a film that grows is crowded and rough. Energies are electronic, with no zero-point energy unless they say so. The slab is Al48Ru36, with its lowest 48 atoms held, in a cell of 1.07 nm² by 27.5 Å, with a dipole correction. Its k-mesh is 2×2 shifted for structures and 3×3 for energies, which are extrapolated from a Gaussian smearing of 0.2 eV. Each energy had a search for lower electronic states. rev-vdW-DF2's also tested for a magnet, and the other methods have spin only where it found one. Wavenumbers are with the slab held still, so by the reduced mass the stretch of a bond to one of its atoms is too low, by up to about half where that atom is much the lighter. Reactants and products are each at their lowest found, and apart, from runs that aren't among those timed here. Free molecules and solids were relaxed in rev-vdW-DF2 too, in cells and meshes of their own, and each method has one cutoff for them and the slab. Atoms count as bonded within 1.22 times the sum of their covalent radii plus 0.1 Å, and hollows of different stacking aren't told apart.", "search": "The learned potential PET-MAD began 32 scans, and refined the lowest, which it also tried at 24 other places. Another learned potential climbed from 32 copies of the lowest tops. DFT tried 2 of the lowest paths, and a lower one may exist. Moves between sites and conformers are taken to be faster than the step. One calculator jumped between all these structures, which is the likely cause of any warning on its trajectory's energy.", "known_errors": ["Against 15 barriers of small molecules on Ru, Rh, Ir and NiAl, derived from measurements (three are those of functionals that match molecular beams, one of them RPBE), the mean absolute error was 0.41 eV (46% of the mean size) in rev-vdW-DF2, 0.50 (55%) in r²SCAN+rVV10, 0.35 (39%) in optB88-vdW and 0.16 (18%) in RPBE. On average rev-vdW-DF2 put the 7 from the gas 0.56 eV (77%) too low, the 5 splittings on the surface 0.29 eV (31%) too low and the 3 recombinations 0.28 eV (22%) too high. In rev-vdW-DF2, 29 differences between them of over 0.2 eV (0.87 on average) were 58% off, and 86% had the right sign. So rev-vdW-DF2 missed our pass mark (0.2 eV and 25%, with differences under 50% off and 85% right in sign). RPBE met it. Trends between faces are barely tested. No measured case had a halogen, a precursor or a large ligand, or was on Mo or a silicide.", "In all 26 whole reactions that were checked against tabulated enthalpies (of metal halides, carbonyls and RuO₄), all four methods put the way from the gaseous precursor to the film too far uphill, by a mean 1.6 to 1.9 eV a molecule (47% to 57% of the mean size). Their spread doesn't show this error, and how it's shared among the steps is unknown.", "A random 162 steps were searched again on PET-MAD alone, about three times as hard and from another seed. In rev-vdW-DF2 its top was over 0.1 eV lower (about 14% of a typical barrier) in 24, and that much higher in 11. Only 10 of the lower ones were converged saddles that lead to the products, and those were at most 0.5 eV lower.", "As a test of the program alone, VASP made r²SCAN+rVV10 single points on the same structures for 1099 steps of smaller fragments without spin. Its barriers differed from our DFT code's by a mean 0.004 eV (0.6% of their mean size), and by at most 0.03."], "outcome": "The top is a saddle that was converged on DFT's forces, with a negative curvature along its mode. DFT relaxations from its two sides gave the structures before and after it. Those could stop at 0.05 eV/Å, so either may be a shelf and no true minimum. The saddle's mode hardly changes the reacting Al–N distance, so it's mainly another motion, such as a turn, a slide or an approach to the slab.", "top_above_the_reactants_eV": {"rev-vdW-DF2": 0.54, "r²SCAN+rVV10": 0.66, "optB88-vdW": 0.56, "RPBE": 0.66, "range": "0.12 eV, 20% of their mean size (0.12 eV without RPBE)"}, "top_above_the_free_molecule_eV": {"rev-vdW-DF2": -1.94, "r²SCAN+rVV10": -2.07, "optB88-vdW": -1.93, "RPBE": -0.66, "range": "1.41 eV, 85% of their mean size (0.14 eV without RPBE)", "signs": "agree"}, "reaction_energy_eV": {"rev-vdW-DF2": -0.01, "r²SCAN+rVV10": 0.27, "optB88-vdW": -0.04, "RPBE": -0.15, "range": "0.42 eV, 357% of their mean size (0.31 eV without RPBE)", "signs": "differ"}, "rates": {"about": "By transition-state theory, at kT/h over the highest in free energy of the top and the two sides, with no tunnelling, diffusion or count of equivalent paths. Where two fragments meet, a constant is per site, and is to be multiplied by both coverages. The adsorbate's atoms vibrate harmonically on a rigid slab, with imaginary modes and those under 50 cm⁻¹ raised to that, which understates the entropy of what is loosely bound.", "°C": [200, 300, 400], "forward": {"rev-vdW-DF2_zero_point_change_to_the_top_eV": -0.06, "rev-vdW-DF2_prefactor_over_the_top_at_300_°C_per_s": "2.1e+12", "log10_rate_constant_per_s": {"rev-vdW-DF2": [7.2, 8.1, 8.8], "r²SCAN+rVV10": [5.9, 7.1, 7.9], "optB88-vdW": [7.0, 8.0, 8.7], "RPBE": [5.9, 7.1, 7.9], "range": [1.3, 1.0, 0.9], "range_without_RPBE": [1.3, 1.0, 0.9]}}, "backward": {"rev-vdW-DF2_zero_point_change_to_the_top_eV": -0.05, "rev-vdW-DF2_prefactor_over_the_top_at_300_°C_per_s": "1.6e+12", "log10_rate_constant_per_s": {"rev-vdW-DF2": [6.8, 7.8, 8.5], "r²SCAN+rVV10": [8.5, 9.2, 9.7], "optB88-vdW": [6.3, 7.4, 8.1], "RPBE": [4.1, 5.5, 6.5], "range": [4.4, 3.7, 3.2], "range_without_RPBE": [2.2, 1.8, 1.6]}}, "from_the_gas": {"about": "Of an ideal gas that is trapped at every collision, and then either leaves or takes this step, on 15 sites a nm².", "collisions_per_site_and_s_at_10_Pa": [7600.0, 6900.0, 6300.0], "log10_chance_per_collision": {"rev-vdW-DF2": [0.0, 0.0, 0.0], "r²SCAN+rVV10": [0.0, 0.0, 0.0], "optB88-vdW": [0.0, 0.0, 0.0], "RPBE": [-0.7, -1.7, -2.5], "range": [0.7, 1.7, 2.5], "range_without_RPBE": [0.0, 0.0, 0.0]}}}, "in_rev-vdW-DF2": {"apart": {"AlH2(Me-amd)*": "Al to 4 Al and 1 Ru; N to 1 Al; H to 1 Al (×2)", "AlH2*": "Al to 4 Al and 1 Ru; H to 1 Al (×2)", "Me-amd*": "N to 1 Al (×2)"}, "along_the_path": {"before": {"eV_against_the_top_on_the_structures_mesh": -0.3, "parting_Al1–N12_Å": 2.1, "bonded": "Al to 4 Al and 1 Ru; N to 1 Al (×2); H to 1 Al"}, "top": {"eV_against_the_top_on_the_structures_mesh": 0.0, "parting_Al1–N12_Å": 2.11, "bonded": "Al to 4 Al and 1 Ru; N to 1 Al (×2); H to 1 Al"}, "after": {"eV_against_the_top_on_the_structures_mesh": -0.22, "parting_Al1–N12_Å": 3.0, "bonded": "Al to 4 Al and 1 Ru; N to 1 Al (×2); H to 1 Al (×2)"}}, "at_the_top": {"bonds_to_the_slab_Å": {"Al1–Al(s)": [2.52, 2.67, 2.67, 2.9], "Al1–Ru(s)": [2.54], "N6–Al(s)": [2.08], "N12–Al(s)": [2.04], "H18–Al(s)": [1.81]}, "own_bonds_Å": {"C2–N6": 1.47, "N6–C7": 1.31, "C7–C8": 1.51, "Al1–N12": 2.11, "C7–N12": 1.42, "N12–C13": 1.49, "Al1–H17": 1.7, "Al1–H18": 1.73}, "bader_charge_e": -0.85, "bader_charges_e": {"Al1": 1.92, "C2": 0.3, "N6": -1.29, "C7": 0.94, "C8": 0.01, "N12": -1.45, "C13": 0.28}, "work_function_eV": {"clean": 3.36, "with_it": 2.58}, "d_band_centre_of_the_bonded_atoms_when_clean_eV": -1.24, "largest_move_of_a_slab_atom_Å": 0.27, "wavenumbers_cm-1": "252i 61 88 106 126 143 177 208 210 233 237 269 299 326 334 378 390 537 563 583 620 754 791 944 982 1006 1053 1069 1090 1103 1128 1136 1238 1345 1350 1372 1393 1406 1417 1422 1431 1439 1445 1447 1500 2888 2916 2943 2955 2974 2978 2991 3003 3047", "structure_Å": "Al1 0.00 0.00 1.53; C2 1.87 4.65 2.99; H3 2.11 5.57 2.44; H4 1.42 4.92 3.96; H5 2.83 4.13 3.18; N6 0.96 3.83 2.17; C7 0.42 2.79 2.76; C8 0.79 2.42 4.18; H9 0.41 3.15 4.92; H10 1.88 2.39 4.28; H11 0.40 1.43 4.43; N12 -0.52 1.96 2.11; C13 -1.80 1.96 2.88; H14 -1.66 1.64 3.92; H15 -2.50 1.26 2.39; H16 -2.26 2.97 2.87; H17 0.03 -1.60 2.11; H18 1.67 0.32 1.85; Ru(s) -0.23 -0.07 -1.00; Al(s) -0.71 2.13 0.08; Al(s) 2.01 0.40 0.07; Al(s) -2.42 -0.51 0.02; Al(s) 0.17 -2.27 0.13; Al(s) 0.97 4.38 0.17"}}, "notes": ["No barrier was sought between the gas and its adsorbed state."], "run_times": ["a search for a fragment's poses with the learned potential PET-MAD (102 atoms): 1,093 s on 16 vCPUs (Intel Xeon).", "a search for a step's saddles with the learned potential PET-MAD (102 atoms): 1,535 s on 16 vCPUs (AMD EPYC).", "rev-vdW-DF2 search for a saddle and its ends in our DFT code, with the learned potential PET-MAD choosing the steps, 2 runs (102 atoms): 474 to 1,476 s each on 16 vCPUs (Intel Xeon).", "rev-vdW-DF2 relaxation of a slab in our DFT code (84 atoms): 28 s on 16 vCPUs (AMD EPYC).", "rev-vdW-DF2 single point on a slab in our DFT code, with a search for lower electronic states, 3 runs (84 to 102 atoms): 16 to 810 s each on 16 vCPUs (AMD EPYC, Intel Xeon).", "r²SCAN+rVV10 single point on a slab in our DFT code, with a search for lower electronic states, 2 runs (84 to 102 atoms): 105 to 170 s each on 16 vCPUs (AMD EPYC, Intel Xeon).", "optB88-vdW single point on a slab in our DFT code, with a search for lower electronic states, 2 runs (84 to 102 atoms): 30 to 45 s each on 16 vCPUs (AMD EPYC).", "RPBE single point on a slab in our DFT code, with a search for lower electronic states, 2 runs (84 to 102 atoms): 25 to 36 s each on 16 vCPUs (AMD EPYC).", "searches for saddles and their ends with a learned potential, and not DFT (102 atoms): 28 s on one shared H100.", "rev-vdW-DF2 force constants of an adsorbate by finite differences in our DFT code, 3 runs (102 atoms): 432 to 504 s each on 16 vCPUs (AMD EPYC)."]}